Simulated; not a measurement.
{"step": "CHC(O)CH2O* → CHC(O)CHO* + H*", "face": "Cu(111)", "about": "Part of a network of reactions for the thermal atomic layer deposition of Cu on itself. The slab was cut from the crystal at rev-vdW-DF2's lattice (a = 3.608 Å), and is 6.2 Å thick, with its lowest 50% of atoms held. In rev-vdW-DF2's tests of this slab with Cl, CO and an adatom, a finer k-mesh than the energies' moved an energy of adsorption by up to 0.02 eV (1.4%), a wider cell (where the site was the same) by 0.03 eV (2.2%), and more held layers by 0.04 eV (3.0%), where the percentages are of those energies' mean size.", "method": "Plane-wave PAW DFT in our DFT code. rev-vdW-DF2 made the structures and vibrations, from starts that learned potentials proposed, and r²SCAN+rVV10, optB88-vdW and RPBE are single points on those structures. optB88-vdW is close kin to rev-vdW-DF2, so their agreement shows little, and RPBE has no dispersion, so it binds large fragments too weakly. A star marks what is adsorbed. Each fragment is alone in its cell on a clean face, where a film that grows is crowded and rough. Energies are electronic, with no zero-point energy unless they say so. The slab is Cu64, with its lowest 32 atoms held, in a cell of 0.90 nm² by 22.5 Å, with a dipole correction. Its k-mesh is 2×2 shifted for structures and 4×4 shifted for energies, which are extrapolated from a Gaussian smearing of 0.2 eV. Each energy had a search for lower electronic states. rev-vdW-DF2's also tested for a magnet, and the other methods have spin only where it found one. Wavenumbers are with the slab held still, so by the reduced mass the stretch of a bond to one of its atoms is too low, by up to about half where that atom is much the lighter. Reactants and products are each at their lowest found, and apart, from runs that aren't among those timed here. Atoms count as bonded within 1.22 times the sum of their covalent radii plus 0.1 Å, and hollows of different stacking aren't told apart.", "search": "The learned potential PET-MAD began 18 scans and 40 guesses with the bonds half made, and refined the lowest, which it also tried at 24 other places. Another learned potential climbed from 32 copies of the lowest tops. DFT tried 2 of the lowest paths, and a lower one may exist. Moves between sites and conformers are taken to be faster than the step. One calculator jumped between all these structures, which is the likely cause of any warning on its trajectory's energy.", "known_errors": ["Against 15 barriers of small molecules on Ru, Rh, Ir and NiAl, derived from measurements (three are those of functionals that match molecular beams, one of them RPBE), the mean absolute error was 0.41 eV (46% of the mean size) in rev-vdW-DF2, 0.50 (55%) in r²SCAN+rVV10, 0.35 (39%) in optB88-vdW and 0.16 (18%) in RPBE. On average rev-vdW-DF2 put the 7 from the gas 0.56 eV (77%) too low, the 5 splittings on the surface 0.29 eV (31%) too low and the 3 recombinations 0.28 eV (22%) too high. In rev-vdW-DF2, 29 differences between them of over 0.2 eV (0.87 on average) were 58% off, and 86% had the right sign. So rev-vdW-DF2 missed our pass mark (0.2 eV and 25%, with differences under 50% off and 85% right in sign). RPBE met it. Trends between faces are barely tested. No measured case had a halogen, a precursor or a large ligand, or was on Mo or a silicide.", "A random 162 steps were searched again on PET-MAD alone, about three times as hard and from another seed. In rev-vdW-DF2 its top was over 0.1 eV lower (about 14% of a typical barrier) in 24, and that much higher in 11. Only 10 of the lower ones were converged saddles that lead to the products, and those were at most 0.5 eV lower.", "As a test of the program alone, VASP made r²SCAN+rVV10 single points on the same structures for 1099 steps of smaller fragments without spin. Its barriers differed from our DFT code's by a mean 0.004 eV (0.6% of their mean size), and by at most 0.03."], "outcome": "The top is a saddle that was converged on DFT's forces, with a negative curvature along its mode. DFT relaxations from its two sides gave the structures before and after it. Those could stop at 0.05 eV/Å, so either may be a shelf and no true minimum.", "top_above_the_reactants_eV": {"rev-vdW-DF2": 1.12, "r²SCAN+rVV10": 1.19, "optB88-vdW": 1.17, "RPBE": 1.12, "range": "0.07 eV, 6% of their mean size (0.07 eV without RPBE)"}, "reaction_energy_eV": {"rev-vdW-DF2": 0.27, "r²SCAN+rVV10": 0.43, "optB88-vdW": 0.29, "RPBE": -0.24, "range": "0.67 eV, 218% of their mean size (0.16 eV without RPBE)", "signs": "differ, but only by RPBE's"}, "rates": {"about": "By transition-state theory, at kT/h over the highest in free energy of the top and the two sides, with no tunnelling, diffusion or count of equivalent paths. Where two fragments meet, a constant is per site, and is to be multiplied by both coverages. The adsorbate's atoms vibrate harmonically on a rigid slab, with imaginary modes and those under 50 cm⁻¹ raised to that, which understates the entropy of what is loosely bound.", "°C": [200, 300, 400], "forward": {"rev-vdW-DF2_zero_point_change_to_the_top_eV": -0.2, "rev-vdW-DF2_prefactor_over_the_top_at_300_°C_per_s": "1.4e+13", "log10_rate_constant_per_s": {"rev-vdW-DF2": [3.3, 5.1, 6.3], "r²SCAN+rVV10": [2.5, 4.5, 5.8], "optB88-vdW": [2.7, 4.6, 6.0], "RPBE": [3.3, 5.1, 6.4], "range": [0.8, 0.6, 0.6], "range_without_RPBE": [0.8, 0.6, 0.5]}}, "backward": {"rev-vdW-DF2_zero_point_change_to_the_top_eV": -0.05, "rev-vdW-DF2_prefactor_over_the_top_at_300_°C_per_s": "6.6e+11", "log10_rate_constant_per_s": {"rev-vdW-DF2": [3.2, 4.7, 5.8], "r²SCAN+rVV10": [4.2, 5.5, 6.5], "optB88-vdW": [2.9, 4.5, 5.6], "RPBE": [-2.1, 0.3, 2.1], "range": [6.3, 5.2, 4.4], "range_without_RPBE": [1.3, 1.0, 0.9]}}}, "in_rev-vdW-DF2": {"apart": {"CHC(O)CH2O*": "C to 3 Cu; C to 1 Cu; O to 2 Cu (×2)", "CHC(O)CHO*": "C to 3 Cu; O to 1 Cu", "H*": "H to 3 Cu"}, "along_the_path": {"before": {"eV_against_the_top_on_the_structures_mesh": -1.12, "parting_C5–H7_Å": 1.1, "bonded": "C to 3 Cu; C to 1 Cu; O to 2 Cu (×2)"}, "top": {"eV_against_the_top_on_the_structures_mesh": 0.0, "parting_C5–H7_Å": 1.69, "bonded": "C to 3 Cu; C to 1 Cu; O to 2 Cu; H to 1 Cu; O to 1 Cu"}, "after": {"eV_against_the_top_on_the_structures_mesh": -0.9, "parting_C5–H7_Å": 4.88, "bonded": "C to 3 Cu; O to 1 Cu; H to 3 Cu"}}, "at_the_top": {"bonds_to_the_slab_Å": {"C1–Cu(s)": [1.97, 2.13, 2.26], "C3–Cu(s)": [2.09], "O4–Cu(s)": [2.05, 2.22], "H7–Cu(s)": [1.65], "O8–Cu(s)": [2.07]}, "own_bonds_Å": {"C1–H2": 1.11, "C1–C3": 1.42, "C3–O4": 1.33, "C3–C5": 1.52, "C5–H6": 1.11, "C5–O8": 1.28}, "bader_charge_e": -1.33, "bader_charges_e": {"C1": -0.39, "H2": 0.04, "C3": 0.55, "O4": -1.09, "C5": 0.78, "H6": 0.07, "H7": -0.18, "O8": -1.11}, "work_function_eV": {"clean": 5.02, "with_it": 4.98}, "d_band_centre_of_the_bonded_atoms_when_clean_eV": -2.44, "largest_move_of_a_slab_atom_Å": 0.23, "wavenumbers_cm-1": "764i 109 130 156 228 253 316 401 439 517 556 612 725 750 859 913 1027 1191 1255 1276 1289 1406 2847 2902", "structure_Å": "C1 0.00 0.00 1.46; H2 0.89 0.44 1.97; C3 -0.20 -1.35 1.83; O4 -1.36 -1.99 1.68; C5 0.98 -2.16 2.35; H6 0.78 -2.77 3.25; H7 0.56 -3.47 1.36; O8 2.19 -1.80 2.13; Cu(s) 0.27 -1.30 -0.21; Cu(s) -1.13 0.92 0.15; Cu(s) 1.49 0.90 0.01; Cu(s) -1.08 -3.59 0.16; Cu(s) -2.44 -1.33 0.07; Cu(s) 1.44 -3.62 -0.02; Cu(s) 2.79 -1.36 0.20"}}, "run_times": ["a search for a fragment's poses with the learned potential PET-MAD (72 atoms): 507 s on 16 vCPUs (AMD EPYC).", "a search for a step's saddles with the learned potential PET-MAD (72 atoms): 513 s on 16 vCPUs (AMD EPYC).", "rev-vdW-DF2 search for a saddle and its ends in our DFT code, with the learned potential PET-MAD choosing the steps (72 atoms): 861 s on 16 vCPUs (AMD EPYC).", "rev-vdW-DF2 relaxation of a slab in our DFT code (64 atoms): 33 s on 16 vCPUs (AMD EPYC).", "rev-vdW-DF2 single point on a slab in our DFT code, with a search for lower electronic states, 3 runs (64 to 72 atoms): 61 to 378 s each on 16 vCPUs (AMD EPYC, Intel Xeon).", "r²SCAN+rVV10 single point on a slab in our DFT code, with a search for lower electronic states, 2 runs (64 to 72 atoms): 146 to 156 s each on 16 vCPUs (AMD EPYC).", "optB88-vdW single point on a slab in our DFT code, with a search for lower electronic states, 2 runs (64 to 72 atoms): 51 to 213 s each on 16 vCPUs (AMD EPYC, Intel Xeon).", "RPBE single point on a slab in our DFT code, with a search for lower electronic states, 2 runs (64 to 72 atoms): 42 to 146 s each on 16 vCPUs (AMD EPYC, Intel Xeon).", "searches for saddles and their ends with a learned potential, and not DFT (72 atoms): 16 s on one shared H100.", "rev-vdW-DF2 force constants of an adsorbate by finite differences in our DFT code, 2 runs (72 atoms): 444 to 590 s each on 16 vCPUs (AMD EPYC)."]}